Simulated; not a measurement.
{"series": "on α-cristobalite SiO₂(101) with 4.9 single silanols per nm²: first MCl₃ binds at O–H and loses Cl as HCl; and in this step H₂ replaces the grafted group's Cl with H, releasing HCl", "what_changes": "the central atom M", "about": "These values are gathered from the members' own records, and the series may have further members that aren't given here. A pair of members is compared in the methods that have both. The methods disagree on it if two put it in opposite orders, each by more than any stated margin, and it's otherwise too close to tell if one is within that margin. Signs are counted likewise. A percentage is null where the mean size is within the margin. Agreement between methods doesn't show that they're right.", "quantities": [{"quantity": "the barrier from the lowest earlier minimum on the surface to the saddle, in eV", "methods_and_checks": [{"for": ["Al"], "about": "Plane-wave PAW DFT on slabs in VASP 6.6.1, with no zero-point terms. A learned potential proposed the structures, r²SCAN+rVV10 converged them, and any other method is a single point on those. This sort of step missed our check against measurements. Against 4 measured apparent activation energies, of silanes with silica's OH and of water with Al–CH₃, with zero-point terms added, r²SCAN+rVV10 was off by 0.27 eV on average (31% of their mean size), and too low in 2. On the same structures the error was 0.26 eV (30%) in HSE06-D3(BJ), 0.28 eV (33%) in rev-vdW-DF2, 0.48 eV (56%) in RPBE. Of 5 differences over 0.3 eV between those cases, r²SCAN+rVV10 had the right sign in 3, and was off by 0.45 eV (55%) on average. One reference was measured in supercritical CO₂, and one is our slope through two measured rates. No barrier of a metal precursor, or on a nitride, was checked. As a rough test of energies, one molecule's ligand exchanges in r²SCAN+rVV10 released this share of a whole cycle's measured heat, which includes the film's condensation: 72% for Al₂O₃. These checks, and any counts of repeated searches, are from calculations in our DFT code, another code. On our DFT code's structures for 81 cases, VASP's barriers and energies differed from that code's by a mean 0.016 eV in r²SCAN+rVV10 (1.4% of their mean size), by 0.009 eV or less in HSE06-D3(BJ) and RPBE (under 1%), and by 0.031 eV in rev-vdW-DF2 (3%). In the 38 quickest of 64 cases that were repeated whole, r²SCAN+rVV10's values differed by a median 0.013 eV (1%). But three of those searches ended with another path or site, and had values up to fourfold, or 1.5 eV, apart. RPBE has no dispersion term, so can put a state that dispersion binds, as it does a large adsorbed molecule, far too high. The methods' agreement is therefore also counted without it."}, {"for": ["B"], "about": "Plane-wave PAW DFT on slabs in VASP 6.6.1, with no zero-point terms. A learned potential proposed the structures, r²SCAN+rVV10 converged them, and any other method is a single point on those. This sort of step missed our check against measurements. Against 4 measured apparent activation energies, of silanes with silica's OH and of water with Al–CH₃, with zero-point terms added, r²SCAN+rVV10 was off by 0.27 eV on average (31% of their mean size), and too low in 2. On the same structures the error was 0.26 eV (30%) in HSE06-D3(BJ), 0.28 eV (33%) in rev-vdW-DF2, 0.48 eV (56%) in RPBE. Of 5 differences over 0.3 eV between those cases, r²SCAN+rVV10 had the right sign in 3, and was off by 0.45 eV (55%) on average. One reference was measured in supercritical CO₂, and one is our slope through two measured rates. No barrier of a metal precursor, or on a nitride, was checked. As a rough test of energies, one molecule's ligand exchanges in r²SCAN+rVV10 released this share of a whole cycle's measured heat, which includes the film's condensation: 72% for Al₂O₃. These checks, and any counts of repeated searches, are from calculations in our DFT code, another code. On our DFT code's structures for 81 cases, VASP's barriers and energies differed from that code's by a mean 0.016 eV in r²SCAN+rVV10 (1.4% of their mean size), by 0.009 eV or less in HSE06-D3(BJ) and RPBE (under 1%), and by 0.031 eV in rev-vdW-DF2 (3%). In the 38 quickest of 64 cases that were repeated whole, r²SCAN+rVV10's values differed by a median 0.013 eV (1%). But three of those searches ended with another path or site, and had values up to fourfold, or 1.5 eV, apart. RPBE has no dispersion term, so can put a state that dispersion binds, as it does a large adsorbed molecule, far too high. The methods' agreement is therefore also counted without it. A value “on a cluster” is a hybrid's on the slab, corrected to the named method on a cluster that is cut from it, and so isn't independent of that hybrid's."}], "members": [{"member": "Al", "r²SCAN+rVV10": 1.82, "HSE06-D3(BJ)": 1.87, "rev-vdW-DF2": 1.77, "RPBE": 1.98}, {"member": "B", "r²SCAN+rVV10": 1.59, "CCSD(T) on a cluster": 1.84, "HSE06-D3(BJ)": 1.57, "rev-vdW-DF2": 1.58, "RPBE": 1.48, "ωB97M-V on a cluster": 1.77}], "agreement": {"margin": 0.03, "all methods but RPBE and CCSD(T) on a cluster and ωB97M-V on a cluster": {"on_each_member's_sign": {"agree": 2, "disagree": 0}, "on_each_pair's_order": {"agree": 1, "disagree": 0}}, "all methods": {"on_each_member's_sign": {"agree": 2, "disagree": 0}, "on_each_pair's_order": {"agree": 1, "disagree": 0}}, "HSE06-D3(BJ) against r²SCAN+rVV10": {"on_each_member's_sign": {"agree": 2, "disagree": 0}, "on_each_pair's_order": {"agree": 1, "disagree": 0}, "mean_difference": 0.015, "mean_absolute_difference_as_percent_of_the_mean_size": 2.1, "mean_absolute_difference_in_changes_between_members_as_percent_of_their_mean_size": 30.4}, "rev-vdW-DF2 against r²SCAN+rVV10": {"on_each_member's_sign": {"agree": 2, "disagree": 0}, "on_each_pair's_order": {"agree": 1, "disagree": 0}, "mean_difference": -0.03, "mean_absolute_difference_as_percent_of_the_mean_size": 1.8, "mean_absolute_difference_in_changes_between_members_as_percent_of_their_mean_size": 17.4}, "RPBE against r²SCAN+rVV10": {"on_each_member's_sign": {"agree": 2, "disagree": 0}, "on_each_pair's_order": {"agree": 1, "disagree": 0}, "mean_difference": 0.025, "mean_absolute_difference_as_percent_of_the_mean_size": 7.9, "mean_absolute_difference_in_changes_between_members_as_percent_of_their_mean_size": 117.4}}}, {"quantity": "the largest rise on the whole way from the reactants to the products, any desorption included, in eV", "methods_and_checks": [{"for": ["Al"], "about": "Plane-wave PAW DFT on slabs in VASP 6.6.1, with no zero-point terms. A learned potential proposed the structures, r²SCAN+rVV10 converged them, and any other method is a single point on those. This sort of step missed our check against measurements. Against 4 measured apparent activation energies, of silanes with silica's OH and of water with Al–CH₃, with zero-point terms added, r²SCAN+rVV10 was off by 0.27 eV on average (31% of their mean size), and too low in 2. On the same structures the error was 0.26 eV (30%) in HSE06-D3(BJ), 0.28 eV (33%) in rev-vdW-DF2, 0.48 eV (56%) in RPBE. Of 5 differences over 0.3 eV between those cases, r²SCAN+rVV10 had the right sign in 3, and was off by 0.45 eV (55%) on average. One reference was measured in supercritical CO₂, and one is our slope through two measured rates. No barrier of a metal precursor, or on a nitride, was checked. As a rough test of energies, one molecule's ligand exchanges in r²SCAN+rVV10 released this share of a whole cycle's measured heat, which includes the film's condensation: 72% for Al₂O₃. These checks, and any counts of repeated searches, are from calculations in our DFT code, another code. On our DFT code's structures for 81 cases, VASP's barriers and energies differed from that code's by a mean 0.016 eV in r²SCAN+rVV10 (1.4% of their mean size), by 0.009 eV or less in HSE06-D3(BJ) and RPBE (under 1%), and by 0.031 eV in rev-vdW-DF2 (3%). In the 38 quickest of 64 cases that were repeated whole, r²SCAN+rVV10's values differed by a median 0.013 eV (1%). But three of those searches ended with another path or site, and had values up to fourfold, or 1.5 eV, apart. RPBE has no dispersion term, so can put a state that dispersion binds, as it does a large adsorbed molecule, far too high. The methods' agreement is therefore also counted without it."}, {"for": ["B"], "about": "Plane-wave PAW DFT on slabs in VASP 6.6.1, with no zero-point terms. A learned potential proposed the structures, r²SCAN+rVV10 converged them, and any other method is a single point on those. This sort of step missed our check against measurements. Against 4 measured apparent activation energies, of silanes with silica's OH and of water with Al–CH₃, with zero-point terms added, r²SCAN+rVV10 was off by 0.27 eV on average (31% of their mean size), and too low in 2. On the same structures the error was 0.26 eV (30%) in HSE06-D3(BJ), 0.28 eV (33%) in rev-vdW-DF2, 0.48 eV (56%) in RPBE. Of 5 differences over 0.3 eV between those cases, r²SCAN+rVV10 had the right sign in 3, and was off by 0.45 eV (55%) on average. One reference was measured in supercritical CO₂, and one is our slope through two measured rates. No barrier of a metal precursor, or on a nitride, was checked. As a rough test of energies, one molecule's ligand exchanges in r²SCAN+rVV10 released this share of a whole cycle's measured heat, which includes the film's condensation: 72% for Al₂O₃. These checks, and any counts of repeated searches, are from calculations in our DFT code, another code. On our DFT code's structures for 81 cases, VASP's barriers and energies differed from that code's by a mean 0.016 eV in r²SCAN+rVV10 (1.4% of their mean size), by 0.009 eV or less in HSE06-D3(BJ) and RPBE (under 1%), and by 0.031 eV in rev-vdW-DF2 (3%). In the 38 quickest of 64 cases that were repeated whole, r²SCAN+rVV10's values differed by a median 0.013 eV (1%). But three of those searches ended with another path or site, and had values up to fourfold, or 1.5 eV, apart. RPBE has no dispersion term, so can put a state that dispersion binds, as it does a large adsorbed molecule, far too high. The methods' agreement is therefore also counted without it. A value “on a cluster” is a hybrid's on the slab, corrected to the named method on a cluster that is cut from it, and so isn't independent of that hybrid's."}], "members": [{"member": "Al", "r²SCAN+rVV10": 1.82, "HSE06-D3(BJ)": 1.87, "rev-vdW-DF2": 1.77, "RPBE": 1.98}, {"member": "B", "r²SCAN+rVV10": 1.59, "CCSD(T) on a cluster": 1.84, "HSE06-D3(BJ)": 1.57, "rev-vdW-DF2": 1.58, "RPBE": 1.53, "ωB97M-V on a cluster": 1.77}], "agreement": {"margin": 0.03, "all methods but RPBE and CCSD(T) on a cluster and ωB97M-V on a cluster": {"on_each_member's_sign": {"agree": 2, "disagree": 0}, "on_each_pair's_order": {"agree": 1, "disagree": 0}}, "all methods": {"on_each_member's_sign": {"agree": 2, "disagree": 0}, "on_each_pair's_order": {"agree": 1, "disagree": 0}}, "HSE06-D3(BJ) against r²SCAN+rVV10": {"on_each_member's_sign": {"agree": 2, "disagree": 0}, "on_each_pair's_order": {"agree": 1, "disagree": 0}, "mean_difference": 0.015, "mean_absolute_difference_as_percent_of_the_mean_size": 2.1, "mean_absolute_difference_in_changes_between_members_as_percent_of_their_mean_size": 30.4}, "rev-vdW-DF2 against r²SCAN+rVV10": {"on_each_member's_sign": {"agree": 2, "disagree": 0}, "on_each_pair's_order": {"agree": 1, "disagree": 0}, "mean_difference": -0.03, "mean_absolute_difference_as_percent_of_the_mean_size": 1.8, "mean_absolute_difference_in_changes_between_members_as_percent_of_their_mean_size": 17.4}, "RPBE against r²SCAN+rVV10": {"on_each_member's_sign": {"agree": 2, "disagree": 0}, "on_each_pair's_order": {"agree": 1, "disagree": 0}, "mean_difference": 0.05, "mean_absolute_difference_as_percent_of_the_mean_size": 6.5, "mean_absolute_difference_in_changes_between_members_as_percent_of_their_mean_size": 95.7}}}, {"quantity": "the saddle's energy from the gas, in eV", "methods_and_checks": [{"for": ["Al"], "about": "Plane-wave PAW DFT on slabs in VASP 6.6.1, with no zero-point terms. A learned potential proposed the structures, r²SCAN+rVV10 converged them, and any other method is a single point on those. This sort of step missed our check against measurements. Against 4 measured apparent activation energies, of silanes with silica's OH and of water with Al–CH₃, with zero-point terms added, r²SCAN+rVV10 was off by 0.27 eV on average (31% of their mean size), and too low in 2. On the same structures the error was 0.26 eV (30%) in HSE06-D3(BJ), 0.28 eV (33%) in rev-vdW-DF2, 0.48 eV (56%) in RPBE. Of 5 differences over 0.3 eV between those cases, r²SCAN+rVV10 had the right sign in 3, and was off by 0.45 eV (55%) on average. One reference was measured in supercritical CO₂, and one is our slope through two measured rates. No barrier of a metal precursor, or on a nitride, was checked. As a rough test of energies, one molecule's ligand exchanges in r²SCAN+rVV10 released this share of a whole cycle's measured heat, which includes the film's condensation: 72% for Al₂O₃. These checks, and any counts of repeated searches, are from calculations in our DFT code, another code. On our DFT code's structures for 81 cases, VASP's barriers and energies differed from that code's by a mean 0.016 eV in r²SCAN+rVV10 (1.4% of their mean size), by 0.009 eV or less in HSE06-D3(BJ) and RPBE (under 1%), and by 0.031 eV in rev-vdW-DF2 (3%). In the 38 quickest of 64 cases that were repeated whole, r²SCAN+rVV10's values differed by a median 0.013 eV (1%). But three of those searches ended with another path or site, and had values up to fourfold, or 1.5 eV, apart. RPBE has no dispersion term, so can put a state that dispersion binds, as it does a large adsorbed molecule, far too high. The methods' agreement is therefore also counted without it."}, {"for": ["B"], "about": "Plane-wave PAW DFT on slabs in VASP 6.6.1, with no zero-point terms. A learned potential proposed the structures, r²SCAN+rVV10 converged them, and any other method is a single point on those. This sort of step missed our check against measurements. Against 4 measured apparent activation energies, of silanes with silica's OH and of water with Al–CH₃, with zero-point terms added, r²SCAN+rVV10 was off by 0.27 eV on average (31% of their mean size), and too low in 2. On the same structures the error was 0.26 eV (30%) in HSE06-D3(BJ), 0.28 eV (33%) in rev-vdW-DF2, 0.48 eV (56%) in RPBE. Of 5 differences over 0.3 eV between those cases, r²SCAN+rVV10 had the right sign in 3, and was off by 0.45 eV (55%) on average. One reference was measured in supercritical CO₂, and one is our slope through two measured rates. No barrier of a metal precursor, or on a nitride, was checked. As a rough test of energies, one molecule's ligand exchanges in r²SCAN+rVV10 released this share of a whole cycle's measured heat, which includes the film's condensation: 72% for Al₂O₃. These checks, and any counts of repeated searches, are from calculations in our DFT code, another code. On our DFT code's structures for 81 cases, VASP's barriers and energies differed from that code's by a mean 0.016 eV in r²SCAN+rVV10 (1.4% of their mean size), by 0.009 eV or less in HSE06-D3(BJ) and RPBE (under 1%), and by 0.031 eV in rev-vdW-DF2 (3%). In the 38 quickest of 64 cases that were repeated whole, r²SCAN+rVV10's values differed by a median 0.013 eV (1%). But three of those searches ended with another path or site, and had values up to fourfold, or 1.5 eV, apart. RPBE has no dispersion term, so can put a state that dispersion binds, as it does a large adsorbed molecule, far too high. The methods' agreement is therefore also counted without it. A value “on a cluster” is a hybrid's on the slab, corrected to the named method on a cluster that is cut from it, and so isn't independent of that hybrid's."}], "members": [{"member": "Al", "r²SCAN+rVV10": 1.73, "HSE06-D3(BJ)": 1.75, "rev-vdW-DF2": 1.68, "RPBE": 1.98}, {"member": "B", "r²SCAN+rVV10": 1.51, "CCSD(T) on a cluster": 1.76, "HSE06-D3(BJ)": 1.48, "rev-vdW-DF2": 1.49, "RPBE": 1.53, "ωB97M-V on a cluster": 1.69}], "agreement": {"margin": 0.03, "all methods but RPBE and CCSD(T) on a cluster and ωB97M-V on a cluster": {"on_each_member's_sign": {"agree": 2, "disagree": 0}, "on_each_pair's_order": {"agree": 1, "disagree": 0}}, "all methods": {"on_each_member's_sign": {"agree": 2, "disagree": 0}, "on_each_pair's_order": {"agree": 1, "disagree": 0}}, "HSE06-D3(BJ) against r²SCAN+rVV10": {"on_each_member's_sign": {"agree": 2, "disagree": 0}, "on_each_pair's_order": {"agree": 1, "disagree": 0}, "mean_difference": -0.005, "mean_absolute_difference_as_percent_of_the_mean_size": 1.5, "mean_absolute_difference_in_changes_between_members_as_percent_of_their_mean_size": 22.7}, "rev-vdW-DF2 against r²SCAN+rVV10": {"on_each_member's_sign": {"agree": 2, "disagree": 0}, "on_each_pair's_order": {"agree": 1, "disagree": 0}, "mean_difference": -0.035, "mean_absolute_difference_as_percent_of_the_mean_size": 2.2, "mean_absolute_difference_in_changes_between_members_as_percent_of_their_mean_size": 13.6}, "RPBE against r²SCAN+rVV10": {"on_each_member's_sign": {"agree": 2, "disagree": 0}, "on_each_pair's_order": {"agree": 1, "disagree": 0}, "mean_difference": 0.135, "mean_absolute_difference_as_percent_of_the_mean_size": 8.3, "mean_absolute_difference_in_changes_between_members_as_percent_of_their_mean_size": 104.5}}}, {"quantity": "the adsorption energy, in eV", "methods_and_checks": [{"for": ["Al"], "about": "Plane-wave PAW DFT on slabs in VASP 6.6.1, with no zero-point terms. A learned potential proposed the structures, r²SCAN+rVV10 converged them, and any other method is a single point on those. This sort of step missed our check against measurements. Against 4 measured apparent activation energies, of silanes with silica's OH and of water with Al–CH₃, with zero-point terms added, r²SCAN+rVV10 was off by 0.27 eV on average (31% of their mean size), and too low in 2. On the same structures the error was 0.26 eV (30%) in HSE06-D3(BJ), 0.28 eV (33%) in rev-vdW-DF2, 0.48 eV (56%) in RPBE. Of 5 differences over 0.3 eV between those cases, r²SCAN+rVV10 had the right sign in 3, and was off by 0.45 eV (55%) on average. One reference was measured in supercritical CO₂, and one is our slope through two measured rates. No barrier of a metal precursor, or on a nitride, was checked. As a rough test of energies, one molecule's ligand exchanges in r²SCAN+rVV10 released this share of a whole cycle's measured heat, which includes the film's condensation: 72% for Al₂O₃. These checks, and any counts of repeated searches, are from calculations in our DFT code, another code. On our DFT code's structures for 81 cases, VASP's barriers and energies differed from that code's by a mean 0.016 eV in r²SCAN+rVV10 (1.4% of their mean size), by 0.009 eV or less in HSE06-D3(BJ) and RPBE (under 1%), and by 0.031 eV in rev-vdW-DF2 (3%). In the 38 quickest of 64 cases that were repeated whole, r²SCAN+rVV10's values differed by a median 0.013 eV (1%). But three of those searches ended with another path or site, and had values up to fourfold, or 1.5 eV, apart. RPBE has no dispersion term, so can put a state that dispersion binds, as it does a large adsorbed molecule, far too high. The methods' agreement is therefore also counted without it."}, {"for": ["B"], "about": "Plane-wave PAW DFT on slabs in VASP 6.6.1, with no zero-point terms. A learned potential proposed the structures, r²SCAN+rVV10 converged them, and any other method is a single point on those. This sort of step missed our check against measurements. Against 4 measured apparent activation energies, of silanes with silica's OH and of water with Al–CH₃, with zero-point terms added, r²SCAN+rVV10 was off by 0.27 eV on average (31% of their mean size), and too low in 2. On the same structures the error was 0.26 eV (30%) in HSE06-D3(BJ), 0.28 eV (33%) in rev-vdW-DF2, 0.48 eV (56%) in RPBE. Of 5 differences over 0.3 eV between those cases, r²SCAN+rVV10 had the right sign in 3, and was off by 0.45 eV (55%) on average. One reference was measured in supercritical CO₂, and one is our slope through two measured rates. No barrier of a metal precursor, or on a nitride, was checked. As a rough test of energies, one molecule's ligand exchanges in r²SCAN+rVV10 released this share of a whole cycle's measured heat, which includes the film's condensation: 72% for Al₂O₃. These checks, and any counts of repeated searches, are from calculations in our DFT code, another code. On our DFT code's structures for 81 cases, VASP's barriers and energies differed from that code's by a mean 0.016 eV in r²SCAN+rVV10 (1.4% of their mean size), by 0.009 eV or less in HSE06-D3(BJ) and RPBE (under 1%), and by 0.031 eV in rev-vdW-DF2 (3%). In the 38 quickest of 64 cases that were repeated whole, r²SCAN+rVV10's values differed by a median 0.013 eV (1%). But three of those searches ended with another path or site, and had values up to fourfold, or 1.5 eV, apart. RPBE has no dispersion term, so can put a state that dispersion binds, as it does a large adsorbed molecule, far too high. The methods' agreement is therefore also counted without it. A value “on a cluster” is a hybrid's on the slab, corrected to the named method on a cluster that is cut from it, and so isn't independent of that hybrid's."}], "members": [{"member": "Al", "r²SCAN+rVV10": -0.09, "HSE06-D3(BJ)": -0.12, "rev-vdW-DF2": -0.08, "RPBE": 0.0}, {"member": "B", "r²SCAN+rVV10": -0.08, "CCSD(T) on a cluster": -0.09, "HSE06-D3(BJ)": -0.09, "rev-vdW-DF2": -0.08, "RPBE": 0.05, "ωB97M-V on a cluster": -0.09}], "agreement": {"margin": 0.03, "all methods but RPBE and CCSD(T) on a cluster and ωB97M-V on a cluster": {"on_each_member's_sign": {"agree": 2, "disagree": 0}, "on_each_pair's_order": {"agree": 0, "disagree": 0, "too_close_to_tell": 1}}, "all methods": {"on_each_member's_sign": {"agree": 0, "disagree": 1, "too_close_to_tell": 1}, "on_each_pair's_order": {"agree": 0, "disagree": 0, "too_close_to_tell": 1}}, "HSE06-D3(BJ) against r²SCAN+rVV10": {"on_each_member's_sign": {"agree": 2, "disagree": 0}, "on_each_pair's_order": {"agree": 0, "disagree": 0, "too_close_to_tell": 1}, "mean_difference": -0.02, "mean_absolute_difference_as_percent_of_the_mean_size": 23.5, "mean_absolute_difference_in_changes_between_members_as_percent_of_their_mean_size": null}, "rev-vdW-DF2 against r²SCAN+rVV10": {"on_each_member's_sign": {"agree": 2, "disagree": 0}, "on_each_pair's_order": {"agree": 0, "disagree": 0, "too_close_to_tell": 1}, "mean_difference": 0.005, "mean_absolute_difference_as_percent_of_the_mean_size": 5.9, "mean_absolute_difference_in_changes_between_members_as_percent_of_their_mean_size": null}, "RPBE against r²SCAN+rVV10": {"on_each_member's_sign": {"agree": 0, "disagree": 1, "too_close_to_tell": 1}, "on_each_pair's_order": {"agree": 0, "disagree": 0, "too_close_to_tell": 1}, "mean_difference": 0.11, "mean_absolute_difference_as_percent_of_the_mean_size": 129.4, "mean_absolute_difference_in_changes_between_members_as_percent_of_their_mean_size": null}}}, {"quantity": "the reaction energy, in eV", "methods_and_checks": [{"for": ["Al"], "about": "Plane-wave PAW DFT on slabs in VASP 6.6.1, with no zero-point terms. A learned potential proposed the structures, r²SCAN+rVV10 converged them, and any other method is a single point on those. This sort of step missed our check against measurements. Against 4 measured apparent activation energies, of silanes with silica's OH and of water with Al–CH₃, with zero-point terms added, r²SCAN+rVV10 was off by 0.27 eV on average (31% of their mean size), and too low in 2. On the same structures the error was 0.26 eV (30%) in HSE06-D3(BJ), 0.28 eV (33%) in rev-vdW-DF2, 0.48 eV (56%) in RPBE. Of 5 differences over 0.3 eV between those cases, r²SCAN+rVV10 had the right sign in 3, and was off by 0.45 eV (55%) on average. One reference was measured in supercritical CO₂, and one is our slope through two measured rates. No barrier of a metal precursor, or on a nitride, was checked. As a rough test of energies, one molecule's ligand exchanges in r²SCAN+rVV10 released this share of a whole cycle's measured heat, which includes the film's condensation: 72% for Al₂O₃. These checks, and any counts of repeated searches, are from calculations in our DFT code, another code. On our DFT code's structures for 81 cases, VASP's barriers and energies differed from that code's by a mean 0.016 eV in r²SCAN+rVV10 (1.4% of their mean size), by 0.009 eV or less in HSE06-D3(BJ) and RPBE (under 1%), and by 0.031 eV in rev-vdW-DF2 (3%). In the 38 quickest of 64 cases that were repeated whole, r²SCAN+rVV10's values differed by a median 0.013 eV (1%). But three of those searches ended with another path or site, and had values up to fourfold, or 1.5 eV, apart. RPBE has no dispersion term, so can put a state that dispersion binds, as it does a large adsorbed molecule, far too high. The methods' agreement is therefore also counted without it."}, {"for": ["B"], "about": "Plane-wave PAW DFT on slabs in VASP 6.6.1, with no zero-point terms. A learned potential proposed the structures, r²SCAN+rVV10 converged them, and any other method is a single point on those. This sort of step missed our check against measurements. Against 4 measured apparent activation energies, of silanes with silica's OH and of water with Al–CH₃, with zero-point terms added, r²SCAN+rVV10 was off by 0.27 eV on average (31% of their mean size), and too low in 2. On the same structures the error was 0.26 eV (30%) in HSE06-D3(BJ), 0.28 eV (33%) in rev-vdW-DF2, 0.48 eV (56%) in RPBE. Of 5 differences over 0.3 eV between those cases, r²SCAN+rVV10 had the right sign in 3, and was off by 0.45 eV (55%) on average. One reference was measured in supercritical CO₂, and one is our slope through two measured rates. No barrier of a metal precursor, or on a nitride, was checked. As a rough test of energies, one molecule's ligand exchanges in r²SCAN+rVV10 released this share of a whole cycle's measured heat, which includes the film's condensation: 72% for Al₂O₃. These checks, and any counts of repeated searches, are from calculations in our DFT code, another code. On our DFT code's structures for 81 cases, VASP's barriers and energies differed from that code's by a mean 0.016 eV in r²SCAN+rVV10 (1.4% of their mean size), by 0.009 eV or less in HSE06-D3(BJ) and RPBE (under 1%), and by 0.031 eV in rev-vdW-DF2 (3%). In the 38 quickest of 64 cases that were repeated whole, r²SCAN+rVV10's values differed by a median 0.013 eV (1%). But three of those searches ended with another path or site, and had values up to fourfold, or 1.5 eV, apart. RPBE has no dispersion term, so can put a state that dispersion binds, as it does a large adsorbed molecule, far too high. The methods' agreement is therefore also counted without it. A value “on a cluster” is a hybrid's on the slab, corrected to the named method on a cluster that is cut from it, and so isn't independent of that hybrid's."}], "members": [{"member": "Al", "r²SCAN+rVV10": 1.68, "HSE06-D3(BJ)": 1.56, "rev-vdW-DF2": 1.56, "RPBE": 1.35}, {"member": "B", "r²SCAN+rVV10": 0.69, "CCSD(T) on a cluster": 0.6, "HSE06-D3(BJ)": 0.62, "rev-vdW-DF2": 0.68, "RPBE": 0.45, "ωB97M-V on a cluster": 0.61}], "agreement": {"margin": 0.03, "all methods but RPBE and CCSD(T) on a cluster and ωB97M-V on a cluster": {"on_each_member's_sign": {"agree": 2, "disagree": 0}, "on_each_pair's_order": {"agree": 1, "disagree": 0}}, "all methods": {"on_each_member's_sign": {"agree": 2, "disagree": 0}, "on_each_pair's_order": {"agree": 1, "disagree": 0}}, "HSE06-D3(BJ) against r²SCAN+rVV10": {"on_each_member's_sign": {"agree": 2, "disagree": 0}, "on_each_pair's_order": {"agree": 1, "disagree": 0}, "mean_difference": -0.095, "mean_absolute_difference_as_percent_of_the_mean_size": 8.0, "mean_absolute_difference_in_changes_between_members_as_percent_of_their_mean_size": 5.1}, "rev-vdW-DF2 against r²SCAN+rVV10": {"on_each_member's_sign": {"agree": 2, "disagree": 0}, "on_each_pair's_order": {"agree": 1, "disagree": 0}, "mean_difference": -0.065, "mean_absolute_difference_as_percent_of_the_mean_size": 5.5, "mean_absolute_difference_in_changes_between_members_as_percent_of_their_mean_size": 11.1}, "RPBE against r²SCAN+rVV10": {"on_each_member's_sign": {"agree": 2, "disagree": 0}, "on_each_pair's_order": {"agree": 1, "disagree": 0}, "mean_difference": -0.285, "mean_absolute_difference_as_percent_of_the_mean_size": 24.1, "mean_absolute_difference_in_changes_between_members_as_percent_of_their_mean_size": 9.1}}}]}